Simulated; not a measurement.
{"formula": "MoP", "space_group": "P-6m2", "property": "dilute substitutional solute", "of": {"solute": "Ba"}, "method": {"name": "r²SCAN supercell, relaxed in a fixed cell and corrected for its strain", "program": "dft", "known_error": "In pure non-magnetic metals, plain r²SCAN missed 22 measured heats of solution by 0.13 eV on average and up to 0.5, 32 changes of volume by 0.6 Å³ and up to 3.8, with transition metals' the worst, and 18 bindings with a vacancy by 0.07 eV and up to 0.2, and all three heats at saturation were 0.3 to 0.7 eV too high; no compound was checked."}, "notes": ["One atom of Ba took the place of one of Mo or P in a supercell of 54 atoms that repeats every 9.5 Å, and the atoms were relaxed in the fixed cell. Each of two unlike sites was calculated.", "No site between the atoms was calculated. Each relaxation kept its starting symmetry, so a lower form with less would have been missed. Zero-point motion and the entropy of vibrations are left out."], "caution": "Some of these results are doubtful; see the notes after them.", "values": {"replaces": "Mo", "heat_of_solution_from_its_element_eV": 5.01, "chemical_potential_of_the_replaced_atom_for_that_heat_from_its_element_eV": -1.16, "heat_of_solution_at_saturation_eV": 7.22, "change_of_volume_Å3_per_solute_atom": 23.9, "strongest_binding_with_a_neighbouring_vacancy_that_is_not_rare_at_that_chemical_potential_eV": 1.11, "that_vacancy_is_of": "Mo"}, "structure": {"cell": {"a": 3.235, "c": 3.182}, "sites": [["Mo", "1a", 0, 0, 0], ["P", "1d", "1/3", "2/3", 0.5]], "relaxed_in": "r²SCAN", "starting_structure": "a measured one from the Crystallography Open Database"}, "ground_state": {"method": "r²SCAN", "program": "dft", "energy_above_hull_meV_per_atom": 0, "magnetic_order": "none"}, "notes_on_the_results": {"notes": ["Its heat of solution on Mo is 5.01 eV, counted from bcc Ba (space group Im-3m). That is for the growth of the host that favours the solute most, with a chemical potential, counted from the element at 0 K, of −1.16 eV for Mo, in equilibrium with solid MoP₂ from the Materials Project. It would be 7.11 eV on P, in the growth that favours each. So those differences aren't site preferences. In a growth in which the host is poorest in Mo, the Ba prefers the site of Mo to that of P by 3.26 eV. In a growth in which the host is poorest in P, the Ba prefers the site of Mo to that of P by 0.94 eV. At saturation the heat on Mo is 7.22 eV, with chemical potentials, counted from the elements at 0 K, of −1.54 eV for Ba and −0.49 eV for Mo, in equilibrium with solid BaP (structure by analogy). That heat depends on how stable solid BaP really is, for which only a predicted structure was used. The higher that is, the less dissolves.", "Relaxing moves the nearest atoms: 6 P by 0.23 Å outwards on average. By the cell's stress and the host's bulk modulus, each atom of Ba would swell the crystal by 23.9 Å³, or 165% of a mean atom's volume. For the fixed cell's strain, 0.35 eV has been taken off its energy there. For so large a misfit, larger cells changed the heats by up to 0.2 eV in our tests. No moment was put on the solute.", "Its binding energy with a vacancy of Mo at 3.23 Å is 1.11 eV, so they attract. There the Ba, which is on Mo, moves 0.45 Å towards the empty site. With other neighbours it is 2.48 eV for P at 2.45 Å and −0.04 eV for Mo at 3.18 Å. Each is counted from the solute and the vacancy in cells of their own, with every cell corrected for its strain. With the vacancy of P at 2.45 Å, the Ba has gone 41% of the way to that site, and the pair might part more easily by leaving it there. A lone vacancy takes 1.27 eV on Mo and 2.91 eV on P, in the growth for which the heat of solution is given. A kind that takes over 0.3 eV more than the cheapest is rare, and its binding doesn't count."]}, "run_times": {"this_property": ["Choice of a supercell: 3 s on 16 vCPUs (AMD EPYC).", "r²SCAN single point, 3 runs (2 atoms, 18×18×18 k-mesh): 6 to 9 s each on 4 vCPUs (AMD EPYC), summing to 21 s.", "r²SCAN single point, 14 runs: from 37 s (54 atoms, 3×3×3 k-mesh, spin-polarised) to 3.3 min (53 atoms, 6×6×6 k-mesh) on 16 vCPUs (AMD EPYC), summing to 17 min.", "r²SCAN relaxation in a fixed cell, 14 runs (3×3×3 k-mesh): from 23 s (54 atoms, 5 steps) to 1.9 min (53 atoms, 11 steps) on 16 vCPUs (AMD EPYC), summing to 9.9 min.", "Together these used 7.3 vCPU-hours.", "Its runs, timed or not, include those on the perfect crystal, but not any shared ones behind its elements' energies and its competing phases."]}}